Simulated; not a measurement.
{"formula": "Zn3In2O6", "space_group": "R3m", "property": "Raman spectrum", "method": {"name": "harmonic modes at Γ, from force constants, Born charges and Raman tensors by perturbation theory in r²SCAN, with Placzek's formula for a powder's areas at 532 nm and 300 K, off resonance", "program": "The DFT code, with our own scripts for the modes, their symmetries and their areas", "known_error": "In our tests on 40 insulators, half of 110 measured Raman lines were met within 1.4%, and nine in ten within 7%; the line of largest area was the one that is measured strongest in 8 of 10 crystals (whose spectra we took from memory), and no efficiency was set against a measured one."}, "notes": ["Strongest means of largest area. Widths aren't calculated, and a narrow line may stand taller.", "Only a few kinds of bond are examined in naming a mode's motion, so it may also stretch others.", "Stability away from Γ wasn't calculated.", "The remaining notes are on the crystal's structure and ground state.", "The gap of an oxide of Zn, Cd, In or tetravalent Sn in r²SCAN is often half the real one."], "caution": "Some of these results are doubtful; see the notes after them.", "structure": {"cell": {"a": 3.409, "c": 41.712}, "sites": [["Zn", "3a", 0, 0, 0], ["Zn", "3a", 0, 0, 0.1312], ["Zn", "3a", 0, 0, 0.5239], ["In", "3a", 0, 0, 0.2619], ["In", "3a", 0, 0, 0.3992], ["O", "3a", 0, 0, 0.0673], ["O", "3a", 0, 0, 0.1784], ["O", "3a", 0, 0, 0.3471], ["O", "3a", 0, 0, 0.452], ["O", "3a", 0, 0, 0.571], ["O", "3a", 0, 0, 0.9536]], "relaxed_in": "r²SCAN", "starting_structure": "a calculated one from the Alexandria database"}, "values": {"lines_allowed_by_symmetry": 20, "strongest_line_cm-1": 508, "strongest_line_percent_of_area": 49, "strongest_line_efficiency_1e-9_per_cm_per_sr": 590, "total_efficiency_1e-9_per_cm_per_sr": 1200, "lines": [{"frequency_cm-1": 54, "symmetry": "E", "area_percent_of_strongest": "<1", "kinetic_energy_and_motion": "In 71%, O 16%"}, {"frequency_cm-1": 67, "symmetry": "E", "area_percent_of_strongest": 1, "kinetic_energy_and_motion": "Zn 78%"}, {"frequency_cm-1": 90, "symmetry": "E", "area_percent_of_strongest": "<1", "kinetic_energy_and_motion": "Zn 72%, In 17%"}, {"frequency_cm-1": 102, "symmetry": "A1", "area_percent_of_strongest": 6, "kinetic_energy_and_motion": "In 54%, O 34%"}, {"frequency_cm-1": 106, "symmetry": "E", "area_percent_of_strongest": 2, "kinetic_energy_and_motion": "Zn 60%, In 31%"}, {"frequency_cm-1": 149, "symmetry": "A1", "area_percent_of_strongest": "<1", "kinetic_energy_and_motion": "Zn 75%"}, {"frequency_cm-1": 201, "symmetry": "A1", "area_percent_of_strongest": 16, "kinetic_energy_and_motion": "O 57%, Zn 27%, In 17%"}, {"frequency_cm-1": 228, "symmetry": "A1", "area_percent_of_strongest": 7, "kinetic_energy_and_motion": "Zn 57%, In 30%"}, {"frequency_cm-1": 241, "symmetry": "A1", "area_percent_of_strongest": 2, "kinetic_energy_and_motion": "Zn 61%, In 34%"}, {"frequency_cm-1": 310, "symmetry": "E", "area_percent_of_strongest": "<1", "kinetic_energy_and_motion": "O 84%; stretches In–O"}, {"frequency_cm-1": 327, "symmetry": "E", "area_percent_of_strongest": 1, "kinetic_energy_and_motion": "O 86%; stretches Zn–O and In–O"}, {"frequency_cm-1": 336, "symmetry": "E", "area_percent_of_strongest": "<1", "kinetic_energy_and_motion": "O 90%; stretches Zn–O"}, {"frequency_cm-1": 345, "symmetry": "E", "area_percent_of_strongest": "<1", "kinetic_energy_and_motion": "O 91%; stretches Zn–O and In–O"}, {"frequency_cm-1": 361, "symmetry": "E", "area_percent_of_strongest": "<1", "kinetic_energy_and_motion": "O 89%; stretches Zn–O"}, {"frequency_cm-1": 424, "symmetry": "A1", "area_percent_of_strongest": "<1", "kinetic_energy_and_motion": "O 89%; stretches In–O and Zn–O"}, {"frequency_cm-1": 508, "symmetry": "A1", "area_percent_of_strongest": 100, "kinetic_energy_and_motion": "O 97%; stretches In–O"}, {"frequency_cm-1": 539, "symmetry": "A1", "area_percent_of_strongest": 16, "kinetic_energy_and_motion": "O 90%; stretches Zn–O"}, {"frequency_cm-1": 587, "symmetry": "A1", "area_percent_of_strongest": 50, "kinetic_energy_and_motion": "O 91%; stretches Zn–O and In–O"}, {"frequency_cm-1": 626, "symmetry": "A1", "area_percent_of_strongest": 1, "kinetic_energy_and_motion": "O 93%; stretches Zn–O"}, {"frequency_cm-1": 714, "symmetry": "E", "area_percent_of_strongest": "<1", "kinetic_energy_and_motion": "O 89%; stretches In–O"}], "optical_modes_by_where_symmetry_allows_them": {"Raman and infrared": "10A1 + 10E"}, "mean_electronic_permittivity": 4.46}, "ground_state": {"method": "r²SCAN", "program": "dft", "energy_above_hull_meV_per_atom": 84, "magnetic_order": "none"}, "notes_on_the_results": {"notes": ["In the vibration at 508 cm⁻¹, with the largest move of an atom taken as 0.1 Å, the first-order changes of length include −0.01 to +0.04 Å for Zn–O (1.94 to 2.05 Å long, and changing most at 1.97) and −0.10 to 0.00 Å for In–O (1.97 to 2.23 Å long, and changing most at 2.20).", "For the three strongest lines, the sites with at least 15% of the kinetic energy are: O4 (56%) and O3 (30%) in the A1 line at 508 cm⁻¹; O5 (55%) and O6 (17%) in the A1 line at 587 cm⁻¹; O1 (51%) in the A1 line at 201 cm⁻¹. An element's sites are numbered in the structure's order.", "With a least direct gap of only 1.08 eV in r²SCAN, the Raman strengths are rough, and in our test a gap of 1.2 eV gave ZnO the wrong strongest line. They grow fast as a gap narrows, so any error in the gap shows in them, and a laser of 2.33 eV that is near the real gap, or above it, gives other strengths, by resonance.", "Polar modes are given at their transverse frequencies, with only the Raman area that is scattered within about 15 cm⁻¹ of those. Their longitudinal and oblique waves scatter at other frequencies, up to 742 cm⁻¹, and are left out of the lines, the total and the shares.", "The remaining notes are on the crystal's structure and ground state.", "Another structure of this formula, one from the Materials Project in space group P2_1/m, lies 44 meV per atom below the crystal."]}, "run_times": {"this_property": ["r²SCAN DFPT Γ-point phonons, permittivity and Born charges with their ground state (11 atoms, 196 k-points, further k-points of its own for the field's response): 77 s on 16 vCPUs (Intel Xeon).", "r²SCAN DFPT Raman tensors and χ⁽²⁾ with their ground state (11 atoms, 100 k-points, 675-point k-mesh for the density and further k-points of its own for the field's response): 11 min on 16 vCPUs (Intel Xeon).", "Together these used 3.3 vCPU-hours."]}}